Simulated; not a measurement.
{"formula": "Hf3TaC2As2", "space_group": "P3m1", "property": "orbital make-up of the electronic states", "method": {"name": "r²SCAN, with Löwdin's projections of the states", "program": "our DFT code", "known_error": "In our tests on 61 crystals, our DFT code and VASP agreed within 0.05 eV on a centre and 1 point on a share nine times in ten, but another choice of orbitals often changes a share by 10 to 60% of itself, and typically moves a centre by 0.1 eV, or by 0.3 for an early metal's d and 0.7 for a metal's p."}, "notes": ["Our DFT code projects the states on free atoms' orbitals, made orthogonal by Löwdin's method, and our own script averages over energy, so counts and shares are approximate.", "A shell's centre is the mean energy of the middle 80% of its filled states, over all its element's atoms, and its marks are the means around their 10% and 90% points. Its count includes its share of the bonds, so a formally empty shell has one too.", "Energies are from the Fermi level, and states are counted down to −17 eV. A shell may have gaps between its marks, so its centre is a mean and needn't be a level. Weight in a distant band can pull a mark far out, and the centre too.", "Densities of states are of both spins, and are converged to about 5%, except beside narrow peaks and in dips. Those at the Fermi level are averaged over about 0.1 eV, so beside a steep edge they take in its tail.", "The rest of the states lies in shells that aren't named, such as most elements' outer s, or in no orbital, as between the atoms. Most metals' empty p shells aren't projected on, so their neighbours' counts and shares take in part of that weight.", "These states are calculated without spin–orbit coupling, which would split Hf 5d and Ta 5d."], "structure": {"cell": {"a": 3.399, "c": 12.257}, "sites": [["Hf", "1a", 0, 0, 0], ["Hf", "1a", 0, 0, 0.3056], ["Hf", "1b", "1/3", "2/3", 0.5068], ["Ta", "1b", "1/3", "2/3", 0.8079], ["C", "1c", "2/3", "1/3", 0.4063], ["C", "1c", "2/3", "1/3", 0.9001], ["As", "1a", 0, 0, 0.6629], ["As", "1b", "1/3", "2/3", 0.1527]], "relaxed_in": "r²SCAN", "starting_structure": "a calculated one from the Open Quantum Materials Database"}, "values": {"filled_shells": {"Hf 5d": {"electrons_per_atom": 3.0, "centre_eV": null, "lower_mark_eV": null, "upper_mark_eV": -0.5}, "Ta 5d": {"electrons_per_atom": 3.8, "centre_eV": null, "lower_mark_eV": null, "upper_mark_eV": -0.5}, "C 2p": {"electrons_per_atom": 3.4, "centre_eV": -3.72, "lower_mark_eV": -5.7, "upper_mark_eV": -2.3}, "As 4s": {"electrons_per_atom": 1.5, "centre_eV": -11.34, "lower_mark_eV": -12.6, "upper_mark_eV": -8.3}, "As 4p": {"electrons_per_atom": 3.7, "centre_eV": -3.31, "lower_mark_eV": -5.8, "upper_mark_eV": -0.9}}, "states_at_the_fermi_level_per_eV_per_atom": 0.39, "mean_states_per_eV_per_atom_in_ranges_from_the_fermi_level": {"−1.5 to 0 eV": 0.39, "−0.3 to 0 eV": 0.46, "0 to 0.3 eV": 0.27, "0 to 1.5 eV": 0.22}, "shares_at_the_fermi_level_percent": {"Hf 5d": 52, "Ta 5d": 25, "As 4p": 14, "C 2p": 5, "As 4s": 1, "the rest": 3}, "states_at_the_fermi_level_per_eV_per_atom_of_its_element": {"Hf 5d": 0.54, "Ta 5d": 0.8, "C 2p": 0.082, "As 4s": 0.014, "As 4p": 0.21}}, "ground_state": {"method": "r²SCAN", "program": "our DFT code", "energy_above_hull_meV_per_atom": 31, "magnetic_order": "none"}, "notes_on_the_results": {"notes": ["Part of Hf 5d lies far down, among the s bands, which pull its lower mark down to −9.7 eV, and can pull its centre too, which comes out at −3.44 eV, so neither is given as a value.", "Part of Ta 5d lies far down, among the s bands, which pull its lower mark down to −8.9 eV, and can pull its centre too, which comes out at −3.41 eV, so neither is given as a value.", "Within 1.5 eV of the Fermi level the density of states, per eV and atom and averaged over about 0.1 eV, is highest (0.61) at −0.40 eV. It stays above half of that from −0.78 to +0.13 eV. Within 1.5 eV of the Fermi level it is lowest (0.097) at +0.50 eV."]}, "run_times": {"this_property": ["Our DFT code, r²SCAN single point with density of states (8 atoms, 432 k-points, 2,904-point k-mesh for the density of states): 31 s on 16 vCPUs (AMD EPYC)."]}}